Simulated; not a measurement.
{"step": "Ni(CH2CHCH2)2* → Ni(CH2CHCH2)(CH2CHCH)* + H*", "covered_by": "CH3CH(CH2)CH3*, 2 in the cell, or 2.1 a nm²", "abbreviations": {"CH3CH(CH2)CH3": "isobutyl, C4H9"}, "face": "NiAl(110)", "about": "Part of a network of reactions for the thermal atomic layer deposition of NiAl on itself. The slab was cut from the crystal at rev-vdW-DF2's lattice (a = 2.881 Å), and is 6.2 Å thick, with its lowest 50% of atoms held and Al and Ni outermost. In rev-vdW-DF2 it had the lowest surface energy of 8 endings of 5 low-index faces that aren't polar, each in its smallest cell, at chemical potentials midway between those of the film's equilibria with its two neighbouring solids. In rev-vdW-DF2's tests of this slab with Cl, CO and an adatom, a finer k-mesh than the energies' moved an energy of adsorption by up to 0.02 eV (1.2%), a wider cell (where the site was the same) by 0.01 eV (1.1%), and more held layers by 0.04 eV (2.9%), where the percentages are of those energies' mean size.", "method": "Plane-wave PAW DFT in our DFT code. rev-vdW-DF2 made the structures and vibrations, from starts that learned potentials proposed, and r²SCAN+rVV10, optB88-vdW and RPBE are single points on those structures. optB88-vdW is close kin to rev-vdW-DF2, so their agreement shows little. RPBE has no dispersion, so it binds large fragments too weakly, to the slab and to each other. A star marks what is adsorbed. Energies are electronic, with no zero-point energy unless they say so. PET-MAD ran with D3 dispersion. The slab is Al32Ni32, with its lowest 32 atoms held, in a cell of 0.94 nm² by 25 Å, with a dipole correction. Its k-mesh is 2×2 shifted for structures and 3×3 for energies, which are extrapolated from a Gaussian smearing of 0.2 eV. Each energy had a search for lower electronic states. rev-vdW-DF2's also tested for a magnet, and the other methods have spin only where it found one. In a bond or a structure the slab's atoms are marked (s) and the layer's (l), and z is from the slab's highest atom under the layer alone. Atoms count as bonded within 1.22 times the sum of their covalent radii plus 0.1 Å, and hollows of different stacking aren't told apart. Wavenumbers are with the slab held still, so by the reduced mass the stretch of a bond to one of its atoms is too low, by up to about half where that atom is much the lighter. The layer is held still too, so the stretch of a heavy atom's bond to one of its light atoms can be several times too low. The layer's copies are spectators, and whatever the equation names is added to them. Every structure has that same count, which stay whole on the slab but are arranged anew, and its energy is taken against the layer alone, as its own search arranged it, which needn't be the lowest way. What is added can squeeze the spectators into the rest of a small cell, which can cost more than on a wide face at this coverage. Only a metal atom that is added, bare or in a complex, may bond to spectators, and not if one of its ligands is their like. Any other bond to one counts as another species, and so as another step. Whether such a layer would form, or last at a process's temperature, isn't tested here. Each reactant and product is at its lowest found, in a cell of its own with the whole layer. But Ni(CH2CHCH2)2* was sought by landing the free molecule, so a lower form may lie behind a barrier. A path may pass through such a form, and the values still count from the given one.", "the_layer_alone_in_rev-vdW-DF2": {"copies_by_their_bonds": {"C to 1 Al": 2}}, "search": "The learned potential PET-MAD began 18 scans and 40 guesses with the bonds half made, tried tops in 64 further arrangements of the spectators, and refined the lowest. DFT tried 3 of its lowest paths, and a lower one may exist. Moves between sites, of the spectators too, are taken to be faster than the step.", "known_errors": ["Against 15 barriers of small molecules on Ru, Rh, Ir and NiAl, derived from measurements (three are those of functionals that match molecular beams, one of them RPBE), the mean absolute error was 0.41 eV (46% of the mean size) in rev-vdW-DF2, 0.50 (55%) in r²SCAN+rVV10, 0.35 (39%) in optB88-vdW and 0.16 (18%) in RPBE. On average rev-vdW-DF2 put the 7 from the gas 0.56 eV (77%) too low, the 5 splittings on the surface 0.29 eV (31%) too low and the 3 recombinations 0.28 eV (22%) too high. In rev-vdW-DF2, 29 differences between them of over 0.2 eV (0.87 on average) were 58% off, and 86% had the right sign. So rev-vdW-DF2 missed our pass mark (0.2 eV and 25%, with differences under 50% off and 85% right in sign). RPBE met it. Trends between faces are barely tested. No measured case had a halogen, a precursor or a large ligand, or was on Mo or a silicide.", "In all 26 whole reactions that were checked against tabulated enthalpies (of metal halides, carbonyls and RuO₄), all four methods put the way from the gaseous precursor to the film too far uphill, by a mean 1.6 to 1.9 eV a molecule (47% to 57% of the mean size). Their spread doesn't show this error, and how it's shared among the steps is unknown.", "That check is of clean faces. Among spectators only two values were checked, water's binding among O on Ru and CO's barrier to burning among O on Rh (with 0.44 of a layer, against the measured 0.5), and the mean absolute error was 0.18 eV (20% of the mean size) in rev-vdW-DF2, 0.33 (37%) in r²SCAN+rVV10, 0.18 (21%) in optB88-vdW and 0.27 (30%) in RPBE. These are too few for a pass.", "A lower arrangement may exist. A fragment that is no step's reactant has seldom had such a start.", "Of 161 random states and tops on covered faces, a search twice as long from another seed found one lower by over 0.1 eV for 29 (18%), by 1.12 eV at most, and only a higher one for 25. It found one for 1 of the 2 that had none.", "In 14 random cases with no spin in the narrower cells, VASP's r²SCAN+rVV10 gave the saddles' heights over their two ends within 0.008 eV of this program's on average (1.0% of their mean size), and 0.04 eV at worst."], "outcome": "The top is a saddle that was converged on DFT's forces, with a negative curvature along its mode. DFT relaxations from its two sides gave the structures before and after it. Those could stop at 0.05 eV/Å, so either may be a shelf and no true minimum.", "top_above_the_reactants_eV": {"covered": {"rev-vdW-DF2": 0.43, "r²SCAN+rVV10": 0.6}, "clean": {"rev-vdW-DF2": 0.64, "r²SCAN+rVV10": 0.57, "optB88-vdW": 0.77, "RPBE": 0.75}}, "top_above_the_free_molecule_eV": {"covered": {"rev-vdW-DF2": -0.48, "r²SCAN+rVV10": -0.71, "optB88-vdW": -0.47, "RPBE": 1.68, "range": "2.39 eV, 286% of their mean size (0.24 eV without RPBE)", "signs": "differ, but only by RPBE's"}, "clean": {"rev-vdW-DF2": -0.32, "r²SCAN+rVV10": -0.53, "optB88-vdW": -0.22, "RPBE": 1.31}}, "rise_of_the_top_from_the_clean_face_eV": {"rev-vdW-DF2": -0.16, "r²SCAN+rVV10": -0.18, "optB88-vdW": -0.25, "RPBE": 0.37, "range": "0.62 eV, 258% of their mean size (0.09 eV without RPBE)", "signs": "differ, but only by RPBE's"}, "entrance": "PET-MAD pressed the molecule through the layer onto the slab and lifted it off in several ways, and DFT relaxed only the highest point of the lowest one or two, with the height of its centre held and springs that keep its bonds from stretching far, which can raise it. A point whose layer then moved by over 0.8 Å is passed over, so the easiest way in may be lower. It lay 7.0 Å from the slab, and at -0.12 eV against the free molecule in rev-vdW-DF2. So no clear barrier over the gas was seen, but the potential may hide one further in. The layer moved by up to 0.6 Å in that relaxation, so a point further in may lie higher.", "rates": {"about": "By transition-state theory, at kT/h over the highest in free energy of the top and the two sides, with no tunnelling, diffusion or count of equivalent paths. Where two fragments meet, a constant is per site, and is to be multiplied by both coverages. The adsorbate's atoms vibrate harmonically on a rigid slab, with imaginary modes and those under 50 cm⁻¹ raised to that, which understates the entropy of what is loosely bound. They leave out the layer's own vibrations and the entropy of its arrangements. The products apart have no energy here, so no rise to them is counted.", "°C": [200, 300, 400], "forward": {"rev-vdW-DF2_zero_point_change_to_the_top_eV": -0.14, "rev-vdW-DF2_prefactor_over_the_top_at_300_°C_per_s": "1.1e+13", "log10_rate_constant_per_s": {"rev-vdW-DF2": [9.9, 10.5, 11.0], "r²SCAN+rVV10": [8.1, 9.1, 9.7], "optB88-vdW": [10.4, 10.9, 11.3], "RPBE": [11.7, 12.0, 12.2], "range": [3.6, 2.9, 2.5], "range_without_RPBE": [2.3, 1.8, 1.6]}}, "from_the_gas": {"about": "Of an ideal gas that is trapped at every collision, and then either leaves or takes this step, on 15 sites a nm². It assumes a free way to where the path begins, which may be a ready hole in the layer, so the real chance may be orders of magnitude lower.", "collisions_per_site_and_s_at_10_Pa": [6800.0, 6200.0, 5700.0], "log10_chance_per_collision_if_the_way_in_is_free": {"rev-vdW-DF2": [-0.1, -0.4, -0.8], "r²SCAN+rVV10": [0.0, 0.0, 0.0], "optB88-vdW": [-0.1, -0.4, -0.9], "RPBE": [-22.2, -19.2, -17.0], "range": [22.2, 19.2, 17.0], "range_without_RPBE": [0.1, 0.4, 0.9]}}}, "in_rev-vdW-DF2": {"apart": {"Ni(CH2CHCH2)2*": "Ni to 2 Al and 2 Ni; C to 1 Al and 1 Ni; C to 1 Al"}, "along_the_path": {"before": {"eV_against_the_top_on_the_structures_mesh": -0.49, "parting_C7–H8_Å": 1.13, "bonded": "Ni to 2 Al and 2 Ni; C to 1 Al and 2 Ni"}, "top": {"eV_against_the_top_on_the_structures_mesh": 0.0, "parting_C7–H8_Å": 1.72, "bonded": "Ni to 2 Al and 2 Ni; C to 1 Al and 2 Ni; H to 1 Ni; H to 1 Al"}, "after": {"eV_against_the_top_on_the_structures_mesh": -0.53, "parting_C7–H8_Å": 3.06, "bonded": "Ni to 2 Al and 2 Ni; C to 1 Al and 2 Ni; H to 1 Al and 2 Ni; H to 1 Al"}}, "at_the_top": {"bonds_to_the_slab_Å": {"Ni1–Ni(s)": [2.45, 2.59], "Ni1–Al(s)": [2.54, 2.62], "C7–Ni(s)": [2.02, 2.02], "C7–Al(s)": [2.27], "H8–Ni(s)": [1.5], "H9–Al(s)": [2.02]}, "own_bonds_Å": {"Ni1–C2": 2.11, "Ni1–C5": 2.12, "C2–C5": 1.4, "C5–C7": 1.47, "Ni1–C10": 2.22, "Ni1–C13": 1.99, "C10–C13": 1.42, "Ni1–C15": 2.11, "C13–C15": 1.41}, "bader_charge_e": -1.12, "bader_charges_e": {"Ni1": -0.03, "C2": -0.13, "C5": -0.07, "C7": -0.49, "C10": -0.22, "C13": -0.08, "C15": -0.13}, "work_function_eV": {"the_layer_alone": 4.45, "with_it": 3.97}, "wavenumbers_cm-1": "800i 84 98 111 124 138 167 173 239 256 299 319 339 381 394 420 475 520 542 678 706 724 833 846 862 875 908 922 937 955 996 1076 1192 1210 1228 1313 1376 1387 1440 1472 1476 1873 2629 2969 2999 3001 3030 3036 3073 3101 3130", "to_the_nearest_spectators_Å": ["H8–H(l) 2.00", "H9–H(l) 2.17"], "structure_Å": "Ni1 0.00 0.00 1.54; C2 0.19 -1.88 2.48; H3 0.73 -2.61 1.88; H4 0.59 -1.76 3.49; C5 -1.17 -1.60 2.29; H6 -1.72 -1.21 3.15; C7 -2.02 -1.92 1.13; H8 -2.25 -3.61 1.17; H9 -3.04 -1.62 1.48; C10 -1.16 1.59 2.58; H11 -2.17 1.38 2.95; H12 -1.03 2.58 2.14; C13 -0.06 1.00 3.27; H14 -0.27 0.32 4.10; C15 1.26 1.13 2.79; H16 1.55 2.01 2.22; H17 2.07 0.60 3.29; Al(s) 1.66 -0.94 -0.13; Al(s) -1.51 1.32 -0.15; Ni(s) -0.95 -1.14 -0.40; Ni(s) 0.93 1.42 -0.41; Al(s) -3.38 -0.89 -0.37; Ni(s) -2.25 -3.32 -0.30; H(l) -1.73 -4.32 2.96; H(l) -4.02 -3.28 2.48"}}, "notes": ["In RPBE the reactant lies above the free molecule at this structure, so barriers and rates from that state mean little there."], "run_times": ["a search for a fragment's layers with the learned potential PET-MAD (168 atoms): 4,151 s on 16 vCPUs (AMD EPYC).", "anneals by molecular dynamics, and relaxations with a learned potential, and not DFT (90 atoms): 114 s on one shared H100.", "relaxations with a learned potential, and not DFT (90 atoms): 2 s on one shared H100.", "rev-vdW-DF2 relaxation of a slab in our DFT code, 5 runs (90 atoms): 91 to 223 s each on 16 vCPUs (AMD EPYC, Intel Xeon).", "rev-vdW-DF2 single point on a slab in our DFT code, with a search for lower electronic states, 3 runs (90 to 107 atoms): 18 to 274 s each on 16 vCPUs (AMD EPYC, Intel Xeon).", "a search for a fragment's poses with the learned potential PET-MAD (81 atoms): 449 s on 16 vCPUs (AMD EPYC).", "a search for a step's saddles with the learned potential PET-MAD, 2 runs (81 to 107 atoms): 453 to 2,077 s each on 16 vCPUs (AMD EPYC, Intel Xeon).", "a search for a fragment's poses among spectators with the learned potential PET-MAD (107 atoms): 1,589 s on 16 vCPUs (Intel Xeon).", "rev-vdW-DF2 search for a saddle and its ends in our DFT code, with the learned potential PET-MAD choosing the steps (107 atoms): 554 s on 16 vCPUs (AMD EPYC).", "r²SCAN+rVV10 single point on a slab in our DFT code, with a search for lower electronic states, 2 runs (90 to 107 atoms): 96 to 124 s each on 16 vCPUs (AMD EPYC).", "optB88-vdW single point on a slab in our DFT code, with a search for lower electronic states, 2 runs (90 to 107 atoms): 40 to 55 s each on 16 vCPUs (AMD EPYC).", "RPBE single point on a slab in our DFT code, with a search for lower electronic states, 2 runs (90 to 107 atoms): 25 to 48 s each on 16 vCPUs (AMD EPYC, Intel Xeon).", "rev-vdW-DF2 force constants of an adsorbate by finite differences in our DFT code, 3 runs (107 atoms): 417 to 630 s each on 16 vCPUs (AMD EPYC, Intel Xeon)."]}